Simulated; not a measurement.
{"formula": "RbLiCrO4", "space_group": "P6_3", "property": "orbital make-up of the electronic states", "method": {"name": "r²SCAN, with Löwdin's projections of the states", "program": "our DFT code", "known_error": "In our tests on 61 crystals, our DFT code and VASP agreed within 0.05 eV on a centre and 1 point on a share nine times in ten, but another choice of orbitals often changes a share by 10 to 60% of itself, and typically moves a centre by 0.1 eV, or by 0.3 for an early metal's d and 0.7 for a metal's p."}, "notes": ["Our DFT code projects the states on free atoms' orbitals, made orthogonal by Löwdin's method, and our own script averages over energy, so counts and shares are approximate.", "A shell's centre is the mean energy of the middle 80% of its filled states, over all its element's atoms, and its marks are the means around their 10% and 90% points. Its count includes its share of the bonds, so a formally empty shell has one too.", "What a shell has below the lowest energy that is counted, as in the 2s bands of N, O and F, is left out, so its count can be short.", "Energies are from the valence-band top, and states are counted down to −12 eV, or −17 for Rb 4p. A shell may have gaps between its marks, so its centre is a mean and needn't be a level. Weight in a distant band can pull a mark far out, and the centre too.", "The shares of the highest filled and the lowest empty state are means over any states that are degenerate with them. Those within 0.3 eV can differ, since a flatter band nearby can outweigh that state.", "The rest of the states lies in shells that aren't named, such as most elements' outer s, or in no orbital, as between the atoms. Most metals' empty p shells aren't projected on, so their neighbours' counts and shares take in part of that weight.", "These states are calculated without spin–orbit coupling, which would split Rb 4p.", "The remaining notes are on the crystal's structure and ground state.", "In a chromate or an alkali metal's vanadate, the gap in r²SCAN can be too wide, as four were by 15 to 23% in our tests."], "structure": {"cell": {"a": 5.363, "c": 9.194}, "sites": [["Rb", "2a", 0, 0, 0], ["Li", "2b", "1/3", "2/3", 0.1846], ["Cr", "2b", "1/3", "2/3", 0.7965], ["O", "2b", "1/3", "2/3", 0.9751], ["O", "6c", 0.0371, 0.384, 0.7396]], "relaxed_in": "r²SCAN", "starting_structure": "a calculated one from the Materials Project"}, "values": {"filled_shells": {"Rb 4p": {"electrons_per_atom": 6.0, "centre_eV": -8.23, "lower_mark_eV": -8.3, "upper_mark_eV": -8.2}, "Cr 3d": {"electrons_per_atom": 3.9, "centre_eV": -3.39, "lower_mark_eV": -3.8, "upper_mark_eV": -3.1}, "O 2p": {"electrons_per_atom": 4.8, "centre_eV": -1.77, "lower_mark_eV": -3.6, "upper_mark_eV": -0.2}}, "shares_within_0.3_eV_of_the_valence_band_top_percent": {"O 2p": 99, "the rest": 1}, "shares_within_0.3_eV_of_the_conduction_band_bottom_percent": {"Cr 3d": 53, "O 2p": 40, "the rest": 7}, "shares_of_the_highest_filled_state_percent": {"O 2p": 99, "the rest": 1}, "shares_of_the_lowest_empty_state_percent": {"Cr 3d": 53, "O 2p": 37, "the rest": 10}}, "ground_state": {"method": "r²SCAN", "program": "our DFT code", "energy_above_hull_meV_per_atom": 0, "magnetic_order": "none"}, "notes_on_the_results": {"notes": ["The highest energy at which Rb 4p holds most of the states is −8.09 eV, and the next band begins 4.20 eV above that."]}, "run_times": {"this_property": ["Our DFT code, r²SCAN single point with density of states (14 atoms, 108 k-points, 864-point k-mesh for the density of states): 21 s on 16 vCPUs (AMD EPYC)."]}}